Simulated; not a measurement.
{"material": "amorphous Ti₅₆Ba₂₅Nb₁₄Ga₅ oxide", "family": "optical oxide films and glasses", "design": {"base": "Ti", "second": "Nb", "second_percent": 14, "third": "Ba", "third_percent": 25, "fourth": "Ga", "fourth_percent": 5}, "nominal_atomic_percent": {"Ba": 8.94, "Ga": 1.79, "Nb": 5.01, "O": 64.22, "Ti": 20.04}, "method": "One cell of this glass, which learned potentials quenched from the melt and DFT then relaxed. One cell's values scatter about the glass's. Springs kept the hot anions from pairing. So fast a quench leaves more disorder than a real glass has, and the composition may really crystallise or unmix. VASP then calculated the cells in r²SCAN+rVV10 at one k-point, without spin. A cell counts as relaxed if no force is over 0.15 eV/Å. A learned potential proposes how the ions follow a strain or a field, and directions in which it slides are pinned. That can leave one cell's modulus a fifth too high. The moduli are Voigt's averages, an upper bound. Neighbours are counted within 1.32 times the cation's usual distance to its three nearest anions, and their means are over the cations. The mean bond length averages each kind of bond's median. The formation energy is from the elements' crystals and molecules, whose runs had their own cutoff and k-meshes, with no correction. The electrons' responses are plain r²SCAN's. The spectrum is of independent electrons on a finer mesh, with the empty bands raised by HSE06's shift. Tauc's line is fitted where α is 30,000 to 200,000 per cm, and no gap is given where it ends well below the cells' lowest transitions. The index is at 633 nm, from ε∞ in a finite field, with that spectrum's dispersion.", "check_against_measurements": {"summary": "Against measurements on dense films and bulk glasses of oxides and oxynitrides, this method's mean error, and its root-mean-square error in a change, were: density 1% low and 5% (45 cases); Young's modulus 18% low and 21% (29 cases); index 1% high and 3% (34 cases); dielectric constant κ 3% low and 37% (76 cases); Tauc gap 13% low and 23% (31 cases, and 1 with no value). Over amorphous materials of all sorts, they were 1% high and 2% for 50 bond lengths, and 1% high and 13% for 53 coordination numbers. No formation energy or thermal conductivity was compared.", "properties": {"density": {"bar": "met", "least_change_taken_as_resolved": "12%"}, "Young's modulus": {"bar": "missed, with an error in a change of 21% (23% among films), against a bar of 11% and 64% for predicting no change", "least_change_taken_as_resolved": "26%"}, "refractive index": {"bar": "missed, with an error in a change of 4.1% among films, against a bar of 3.5% and 19% for predicting no change", "least_change_taken_as_resolved": "7%"}, "dielectric constant κ": {"bar": "missed, with an error in a change of 37% (45% among films), against a bar of 15% and 90% for predicting no change", "least_change_taken_as_resolved": "57%"}, "Tauc gap": {"bar": "missed, with an error in a change of 23%, against a bar of 9% and 39% for predicting no change", "least_change_taken_as_resolved": "26%"}, "mean bond length": {"bar": "missed, with an error in a change of 2.7% among films, against a bar of 2% and 22% for predicting no change", "least_change_taken_as_resolved": "4%"}, "mean coordination number": {"bar": "missed, with an error in a change of 13% (15% among films), against a bar of 10% and 69% for predicting no change", "least_change_taken_as_resolved": "17%"}}}, "atoms_in_the_cell": {"Ba": 9, "Ga": 1, "Nb": 5, "O": 63, "Ti": 20}, "density_g_per_cm3": 4.565, "youngs_modulus_gpa": 84.622, "mean_coordination": 6.171, "mean_bond_length_angstrom": 2.221, "formation_energy_ev_per_atom": -3.266, "static_dielectric_constant": 19.508, "refractive_index": 2.132, "tauc_gap_ev": 4.293, "bulk_modulus_gpa": 77.432, "shear_modulus_gpa": 32.106, "electronic_dielectric_constant": 4.337, "hse06_gap_between_levels_at_gamma_ev": 4.361, "failures": [], "structure_from_the_learned_potential": {"cubic_cell_side_angstrom": 11.091, "positions_angstrom": {"Ba": [[4.642, 2.813, 9.829], [11.065, 9.393, 4.532], [6.299, 1.429, 2.898], [4.049, 9.142, 2.938], [10.595, 5.18, 6.335], [4.411, 4.86, 5.788], [0.309, 2.964, 11.031], [8.052, 6.918, 9.793], [7.07, 10.765, 10.032]], "Ga": [[5.637, 7.994, 7.448]], "Nb": [[7.95, 3.586, 8.492], [1.962, 6.493, 3.514], [3.695, 1.435, 5.391], [10.524, 9.72, 8.36], [5.795, 5.558, 2.153]], "O": [[6.217, 6.717, 6.253], [6.818, 1.601, 8.486], [6.46, 3.719, 7.229], [5.398, 7.36, 9.15], [9.014, 2.703, 9.907], [3.067, 9.165, 0.238], [0.784, 0.263, 0.162], [4.571, 4.138, 1.395], [0.26, 2.613, 6.246], [1.714, 10.549, 2.968], [4.88, 0.923, 7.044], [0.317, 8.902, 1.271], [7.255, 0.424, 5.704], [0.075, 0.801, 7.92], [6.718, 1.776, 0.35], [5.51, 9.553, 6.306], [3.987, 0.532, 3.653], [9.353, 10.453, 6.928], [4.006, 10.426, 9.191], [1.644, 4.543, 2.169], [2.503, 4.514, 10.683], [8.332, 2.628, 3.844], [3.869, 5.947, 3.124], [2.586, 7.115, 9.764], [7.247, 8.998, 7.966], [9.361, 5.532, 1.866], [3.238, 0.855, 0.836], [3.768, 4.819, 8.298], [6.505, 5.119, 3.916], [8.083, 8.521, 5.118], [9.901, 8.076, 8.348], [5.912, 8.793, 0.311], [1.027, 3.838, 8.547], [6.985, 4.234, 10.065], [2.498, 2.38, 4.097], [2.858, 2.605, 6.697], [9.653, 10.22, 10.109], [10.435, 3.783, 3.803], [9.3, 2.848, 1.52], [11.07, 6.746, 11.051], [8.886, 5.108, 8.194], [6.944, 6.498, 1.093], [5.302, 2.426, 5.165], [2.143, 6.994, 1.546], [1.155, 9.263, 9.544], [0.09, 7.003, 3.258], [1.708, 5.039, 4.753], [2.293, 1.382, 9.31], [9.626, 0.219, 2.014], [1.486, 6.421, 7.565], [0.686, 2.004, 2.473], [2.837, 10.927, 6.137], [0.834, 9.171, 7.045], [8.894, 8.368, 1.355], [3.61, 8.382, 7.413], [8.688, 2.443, 6.916], [6.25, 7.501, 3.248], [8.733, 5.772, 4.575], [6.702, 10.026, 2.467], [7.116, 4.055, 1.859], [10.206, 0.813, 4.657], [2.342, 7.926, 4.517], [4.46, 6.558, 0.636]], "Ti": [[2.544, 11.024, 10.463], [7.859, 3.095, 0.308], [2.273, 5.289, 8.924], [3.121, 5.225, 1.117], [10.042, 1.326, 6.439], [10.249, 7.04, 1.602], [10.474, 10.375, 0.696], [1.447, 7.985, 0.062], [1.117, 3.578, 3.614], [2.36, 0.963, 2.573], [7.566, 9.803, 6.315], [1.39, 2.23, 7.747], [9.871, 1.784, 3.06], [4.469, 7.966, 10.58], [4.098, 10.337, 7.316], [1.949, 8.091, 8.046], [7.082, 8.478, 1.801], [7.246, 6.834, 4.76], [8.544, 4.381, 3.207], [6.558, 1.848, 6.706]]}}, "structure_relaxed_by_dft": {"cubic_cell_side_angstrom": 11.076, "positions_angstrom": {"Ba": [[4.608, 2.814, 9.859], [11.03, 9.395, 4.508], [6.308, 1.426, 2.902], [4.045, 9.12, 2.93], [10.585, 5.145, 6.348], [4.405, 4.856, 5.783], [0.301, 2.964, 11.028], [8.033, 6.95, 9.767], [7.052, 10.768, 10.002]], "Ga": [[5.626, 7.989, 7.426]], "Nb": [[7.909, 3.596, 8.496], [1.951, 6.486, 3.522], [3.692, 1.418, 5.389], [10.508, 9.704, 8.348], [5.793, 5.556, 2.138]], "O": [[6.213, 6.709, 6.231], [6.775, 1.644, 8.477], [6.459, 3.744, 7.189], [5.395, 7.339, 9.128], [8.979, 2.688, 9.899], [3.065, 9.16, 0.247], [0.782, 0.267, 0.154], [4.562, 4.139, 1.395], [0.264, 2.599, 6.236], [1.715, 10.535, 2.958], [4.894, 0.899, 7.021], [0.325, 8.891, 1.267], [7.256, 0.436, 5.678], [0.07, 0.793, 7.911], [6.686, 1.775, 0.35], [5.504, 9.545, 6.274], [3.994, 0.535, 3.641], [9.331, 10.443, 6.923], [4.012, 10.373, 9.181], [1.642, 4.546, 2.176], [2.489, 4.508, 10.681], [8.317, 2.648, 3.875], [3.867, 5.95, 3.126], [2.594, 7.115, 9.748], [7.239, 9.0, 7.952], [9.358, 5.493, 1.866], [3.242, 0.86, 0.826], [3.755, 4.811, 8.296], [6.54, 5.113, 3.906], [8.075, 8.527, 5.085], [9.897, 8.053, 8.309], [5.931, 8.765, 0.278], [1.028, 3.82, 8.536], [6.951, 4.234, 10.064], [2.494, 2.363, 4.095], [2.864, 2.606, 6.679], [9.627, 10.179, 10.103], [10.427, 3.768, 3.796], [9.264, 2.798, 1.526], [11.064, 6.732, 11.025], [8.876, 5.103, 8.21], [6.948, 6.481, 1.076], [5.299, 2.428, 5.161], [2.147, 6.992, 1.548], [1.159, 9.252, 9.535], [0.088, 6.992, 3.247], [1.705, 5.022, 4.76], [2.303, 1.357, 9.284], [9.639, 0.197, 2.034], [1.473, 6.413, 7.566], [0.686, 1.995, 2.468], [2.818, 10.915, 6.136], [0.842, 9.177, 7.04], [8.889, 8.339, 1.366], [3.609, 8.359, 7.375], [8.679, 2.436, 6.934], [6.236, 7.481, 3.23], [8.75, 5.788, 4.59], [6.694, 10.018, 2.438], [7.097, 4.045, 1.863], [10.186, 0.816, 4.652], [2.322, 7.922, 4.522], [4.462, 6.563, 0.645]], "Ti": [[2.532, 11.002, 10.452], [7.835, 3.088, 0.315], [2.26, 5.283, 8.921], [3.111, 5.236, 1.127], [10.018, 1.314, 6.44], [10.231, 7.002, 1.592], [10.46, 10.36, 0.697], [1.449, 7.984, 0.066], [1.122, 3.57, 3.619], [2.37, 0.965, 2.565], [7.55, 9.805, 6.29], [1.391, 2.221, 7.725], [9.873, 1.79, 3.063], [4.466, 7.961, 10.552], [4.094, 10.321, 7.307], [1.95, 8.086, 8.036], [7.075, 8.46, 1.792], [7.254, 6.835, 4.75], [8.496, 4.382, 3.242], [6.553, 1.875, 6.68]]}}, "run_times": ["melt and quench on the learned potential PET-MAD-S 1.6 (with VASP's single points, to correct its pressure), 6 runs (98 to 103 atoms): 7,262 to 10,063 s each on 4 vCPUs (AMD EPYC, Intel Xeon).", "r²SCAN+rVV10 relaxation in VASP, 6 runs (98 to 103 atoms): 616 to 18,649 s each on 16 vCPUs (AMD EPYC, Intel Xeon).", "r²SCAN response to a field in VASP, 3 runs (98 to 103 atoms): 1,390 to 5,166 s each on 16 vCPUs (AMD EPYC, Intel Xeon).", "r²SCAN+rVV10 force constants in VASP, 3 runs (98 to 103 atoms): 1,656 to 2,488 s each on 16 vCPUs (AMD EPYC).", "r²SCAN+rVV10 elastic constants in VASP, 5 runs (98 to 103 atoms): 2,568 to 5,555 s each on 16 vCPUs (AMD EPYC).", "HSE06 levels in VASP, 3 runs (98 to 103 atoms): 284 to 473 s each on 16 vCPUs (AMD EPYC, Intel Xeon).", "r²SCAN optical spectrum in VASP, 3 runs (98 to 103 atoms): 991 to 1,329 s each on 16 vCPUs (AMD EPYC)."]}